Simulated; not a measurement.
{"material": "amorphous SiO₂/largely crystalline HfO₂ with an oxide layer of 75% Rb and 25% U", "family": "dipole layers between amorphous silica and largely crystalline hafnia", "design": {"dopant": "Rb", "codopant": "U", "share": 25}, "added_cations_1e14_per_cm2": {"Rb": 5.44, "U": 1.81}, "method": "Learned potentials made this structure. NEP89 quenched the two films, and PET-MAD relaxed them, and then, with every mass set to 25 u, melted the middle of the stack at 5000 K, held it at 3200 K for 4.5 ps, cooled it to 1400 K in 9 ps and then to 100 K, and relaxed it. r²SCAN at 500 eV (PAW, Γ point, dipole correction) then relaxed it for up to 12 steps, towards 0.12 eV/Å. Atoms tagged 0 stayed where the potentials put them, and those tagged 2 moved as one body. The undoped stacks' and crystalline oxides' values were calculated beforehand in the DFT code, with the same PAW files. A threshold shift is the vacuum step of a blank, which is the same stack with a layer of HfO₂, less this stack's.", "check_against_measurements": "This method missed its check: for six elements, differences between mean shifts were 0.32 V off, where 0.25 was allowed and predicting no change gives 0.44. That supports a large change's direction, and not its size. The other quantities are unchecked. No measured shift was compared for Rb. No measured shift was compared for U.", "limits": "There is no silicon channel, gate metal or fixed charge, and the layer was put at the interface by hand. The potentials have no explicit long-range electrostatics. PET-MAD's energies favour large dipoles more than r²SCAN's do, so it probably exaggerates differences between layers. The slab's free faces can set its gap. The melt's height is fixed by an assumed volume for each oxide, which the added thickness mostly repeats.", "note": "This is one small glass. Its step scatters from glass to glass by 0.6 to 1.2 V, depending on the layer, so only the mean of many is a prediction. A state's shares are as the DFT code divides it among the atoms, and another division would give other shares.", "zero_of_the_shifts": "The blank only adds HfO₂ to HfO₂, which should shift nothing, yet its vacuum step lies 0.26 ± 0.05 V from that of the stack with no layer, for an unknown cause. So the zero of these shifts is unsure by about that much, and those from the blank were mostly more negative than the measured ones.", "threshold_shift_of_all_cells_V": {"mean": -1.321, "standard_error": 0.109, "cells": 113, "mean_from_the_stack_with_no_layer": -1.048}, "r2SCAN": {"vacuum_step_hafnia_less_silica_eV": -0.29, "slab_gap_eV": 1.527, "highest_filled_state_shares": {"O": 0.93, "Si": 0.04, "Hf": 0.01, "U": 0.0, "Rb": 0.01}, "lowest_empty_state_shares": {"O": 0.13, "Si": 0.0, "Hf": 0.01, "U": 0.85, "Rb": 0.0}, "threshold_shift_V": -1.328, "largest_force_left_eV_per_angstrom": 0.118, "dopants": {"Rb": {"effective_coordination_number": 6.03, "oxygen_bond_angstrom": 2.922, "share_of_its_oxygens_on_Si": 0.64, "share_of_its_oxygens_on_Hf": 0.36}, "U": {"effective_coordination_number": 5.44, "oxygen_bond_angstrom": 2.075, "share_of_its_oxygens_on_Si": 0.18, "share_of_its_oxygens_on_Hf": 0.73}}, "Si_O_Si_bridges": 44, "oxygens_on_one_Si": 9, "O_O_bonds": 0}, "structure_from_the_learned_potentials": {"cell_angstrom": [10.5, 10.5, 30.0], "elements": "O O O O O O Si Si O Si Si O Si Si O O O Si O O O O O Si O Si O O O O O O Si O O Si Si Si O Si O O O O Si O O O Si O O Si Si Si O Si O O O Si O Si O O O Si O O O Si O O O Hf O Hf O O Hf O O O O O Hf Hf O O O O O O Hf O Hf O O O O Hf O O O O O O Hf Hf Hf Hf O O Hf O O O Hf Hf O O O Hf O O O Hf Hf Hf O Hf O O O Hf Hf O O Hf O O O O O Hf U U O Rb O Rb O Rb Rb Rb O O Rb O O O O", "tags": "01001011010111000000111110000110010111011001010100001110001000111111111121122112221212221211211211112221111212112222212221212222212112111211211111111111111111111", "positions_angstrom": [[6.141, 8.973, 7.535], [10.287, 4.03, 12.106], [9.391, 1.949, 9.295], [10.166, 5.298, 6.489], [1.151, 7.88, 10.101], [6.963, 2.756, 8.648], [8.32, 3.235, 9.461], [3.38, 9.028, 20.319], [1.742, 6.793, 5.717], [4.8, 8.783, 10.581], [8.683, 5.002, 7.095], [8.609, 0.045, 11.323], [8.714, 3.947, 12.473], [2.286, 1.482, 13.811], [5.403, 3.307, 6.69], [3.148, 7.397, 7.894], [1.824, 9.548, 8.218], [3.17, 6.574, 6.489], [3.683, 3.306, 8.668], [4.172, 9.455, 9.284], [6.363, 9.103, 10.605], [8.252, 3.049, 13.659], [9.521, 6.978, 11.135], [3.858, 3.316, 10.369], [4.56, 7.164, 10.584], [0.199, 6.823, 6.239], [8.494, 9.266, 6.811], [4.538, 7.1, 5.761], [6.724, 8.22, 5.24], [4.442, 1.843, 10.95], [1.971, 4.532, 13.861], [7.877, 6.436, 6.874], [0.592, 8.653, 8.805], [2.429, 3.692, 10.979], [10.077, 9.801, 9.288], [8.993, 0.398, 9.772], [0.618, 7.151, 11.487], [0.835, 9.134, 14.081], [7.638, 0.006, 9.049], [8.044, 6.775, 11.757], [1.799, 8.338, 15.153], [3.407, 5.007, 6.741], [8.854, 4.558, 8.669], [1.447, 5.815, 11.772], [5.357, 8.448, 6.178], [8.12, 5.52, 12.778], [4.016, 9.436, 6.52], [6.694, 8.132, 17.678], [8.147, 7.855, 6.029], [7.968, 3.675, 6.41], [6.979, 1.038, 6.702], [7.304, 10.127, 7.523], [4.722, 0.719, 12.163], [5.474, 5.839, 10.143], [9.896, 9.472, 14.574], [4.506, 4.257, 7.656], [0.11, 7.644, 7.641], [5.345, 5.358, 8.57], [7.665, 8.232, 12.493], [3.329, 9.028, 7.969], [9.567, 7.525, 5.261], [6.842, 2.643, 7.038], [8.02, 3.522, 10.998], [2.187, 2.12, 15.282], [4.111, 9.712, 11.76], [7.284, 9.693, 11.81], [4.907, 4.496, 10.887], [1.724, 10.476, 13.665], [6.96, 6.307, 10.596], [1.418, 4.116, 12.32], [0.877, 8.223, 12.674], [1.517, 2.384, 12.741], [10.367, 3.588, 24.758], [1.848, 7.389, 16.91], [10.248, 7.839, 20.364], [10.365, 10.278, 23.233], [5.116, 9.16, 22.946], [4.768, 5.902, 19.038], [5.205, 6.839, 20.732], [5.115, 6.438, 22.746], [5.116, 3.908, 22.936], [6.864, 3.589, 24.756], [0.723, 5.888, 16.108], [8.615, 9.163, 22.94], [5.255, 1.591, 20.558], [6.865, 5.027, 23.227], [10.368, 6.394, 24.698], [10.363, 1.145, 24.71], [3.327, 5.794, 16.143], [1.615, 9.158, 22.941], [10.449, 5.354, 21.035], [3.322, 5.314, 21.1], [1.615, 7.686, 24.33], [3.36, 10.478, 21.016], [3.378, 4.157, 19.383], [8.616, 3.913, 22.944], [8.466, 2.797, 18.842], [4.817, 8.655, 19.679], [8.692, 5.426, 19.064], [6.737, 9.455, 19.181], [5.123, 1.187, 22.749], [8.616, 6.441, 22.744], [3.362, 8.834, 24.76], [8.643, 10.325, 19.063], [3.345, 7.771, 21.352], [3.799, 8.079, 17.188], [6.952, 4.124, 19.198], [1.616, 2.439, 24.335], [8.697, 6.605, 20.666], [5.115, 7.687, 24.333], [3.076, 3.539, 17.407], [6.963, 2.625, 20.839], [10.368, 5.025, 23.227], [3.366, 6.392, 24.702], [1.62, 6.436, 22.744], [10.364, 8.836, 24.757], [3.365, 10.272, 23.232], [0.101, 9.552, 19.173], [6.865, 6.395, 24.701], [6.866, 8.836, 24.759], [8.617, 1.193, 22.749], [1.495, 1.659, 20.642], [1.617, 3.906, 22.94], [1.87, 5.926, 18.794], [3.367, 3.586, 24.757], [3.366, 5.024, 23.227], [8.615, 7.691, 24.329], [5.117, 2.441, 24.331], [3.368, 1.144, 24.701], [8.557, 1.34, 20.569], [1.612, 1.186, 22.752], [7.067, 7.827, 20.497], [5.178, 3.212, 19.151], [6.866, 10.279, 23.234], [10.17, 3.942, 19.11], [10.376, 0.07, 21.117], [6.796, 5.331, 20.977], [8.616, 2.44, 24.336], [6.86, 0.038, 21.105], [10.131, 2.597, 20.747], [6.87, 1.146, 24.709], [5.588, 0.544, 18.891], [3.424, 2.483, 20.736], [1.586, 6.71, 20.591], [1.83, 4.211, 16.01], [5.251, 6.663, 17.003], [1.252, 0.662, 18.954], [9.344, 1.435, 15.596], [6.487, 5.006, 17.323], [3.454, 0.517, 17.101], [6.287, 0.316, 12.517], [1.663, 0.704, 10.633], [8.699, 7.304, 15.686], [5.893, 3.889, 14.478], [1.54, 3.415, 19.588], [2.054, 8.627, 19.492], [3.512, 6.932, 13.46], [0.287, 8.473, 17.541], [0.236, 3.547, 17.212], [5.798, 6.829, 15.193], [3.935, 1.307, 13.447]]}, "structure_after_r2SCAN": {"cell_angstrom": [10.5, 10.5, 30.0], "elements": "O O O O O O Si Si O Si Si O Si Si O O O Si O O O O O Si O Si O O O O O O Si O O Si Si Si O Si O O O O Si O O O Si O O Si Si Si O Si O O O Si O Si O O O Si O O O Si O O O Hf O Hf O O Hf O O O O O Hf Hf O O O O O O Hf O Hf O O O O Hf O O O O O O Hf Hf Hf Hf O O Hf O O O Hf Hf O O O Hf O O O Hf Hf Hf O Hf O O O Hf Hf O O Hf O O O O O Hf U U O Rb O Rb O Rb Rb Rb O O Rb O O O O", "tags": "01001011010111000000111110000110010111011001010100001110001000111111111121122112221212221211211211112221111212112222212221212222212112111211211111111111111111111", "positions_angstrom": [[6.141, 8.973, 7.535], [10.263, 3.974, 12.053], [9.391, 1.949, 9.295], [10.166, 5.298, 6.489], [1.167, 7.867, 10.077], [6.963, 2.756, 8.648], [8.32, 3.233, 9.462], [3.352, 8.836, 20.08], [1.742, 6.793, 5.717], [4.802, 8.777, 10.578], [8.683, 5.002, 7.095], [8.596, 0.039, 11.322], [8.703, 3.926, 12.455], [2.198, 1.405, 13.686], [5.403, 3.307, 6.69], [3.148, 7.397, 7.894], [1.824, 9.548, 8.218], [3.17, 6.574, 6.489], [3.683, 3.306, 8.668], [4.172, 9.455, 9.284], [6.362, 9.106, 10.603], [8.256, 3.034, 13.649], [9.494, 6.962, 11.019], [3.873, 3.3, 10.356], [4.557, 7.162, 10.565], [0.199, 6.823, 6.239], [8.494, 9.266, 6.811], [4.538, 7.1, 5.761], [6.724, 8.22, 5.24], [4.465, 1.829, 10.938], [2.045, 4.415, 13.722], [7.877, 6.436, 6.874], [0.592, 8.653, 8.805], [2.424, 3.649, 10.908], [10.077, 9.801, 9.288], [8.991, 0.397, 9.778], [0.585, 7.091, 11.415], [0.79, 9.095, 13.985], [7.638, 0.006, 9.049], [8.053, 6.757, 11.718], [1.761, 8.331, 15.07], [3.407, 5.007, 6.741], [8.854, 4.558, 8.669], [1.396, 5.744, 11.666], [5.357, 8.448, 6.178], [8.164, 5.515, 12.745], [4.016, 9.436, 6.52], [6.658, 8.032, 17.41], [8.147, 7.855, 6.029], [7.968, 3.675, 6.41], [6.979, 1.038, 6.702], [7.304, 10.127, 7.523], [4.711, 0.699, 12.156], [5.464, 5.831, 10.141], [9.857, 9.484, 14.457], [4.506, 4.257, 7.656], [0.11, 7.644, 7.641], [5.345, 5.358, 8.57], [7.678, 8.207, 12.466], [3.329, 9.028, 7.969], [9.567, 7.525, 5.261], [6.842, 2.643, 7.038], [7.983, 3.512, 10.99], [1.974, 1.998, 15.158], [4.105, 9.699, 11.75], [7.287, 9.678, 11.819], [4.895, 4.491, 10.884], [1.716, 10.382, 13.472], [6.947, 6.291, 10.586], [1.401, 4.047, 12.227], [0.81, 8.107, 12.642], [1.465, 2.294, 12.588], [10.34, 3.4, 24.533], [1.795, 7.296, 16.78], [10.243, 7.668, 20.189], [10.339, 10.091, 23.008], [5.089, 8.972, 22.721], [4.727, 5.746, 18.83], [5.191, 6.673, 20.524], [5.088, 6.25, 22.521], [5.09, 3.721, 22.711], [6.837, 3.401, 24.531], [0.698, 5.806, 15.89], [8.589, 8.976, 22.715], [5.249, 1.412, 20.339], [6.839, 4.839, 23.002], [10.341, 6.207, 24.473], [10.337, 0.957, 24.485], [3.302, 5.659, 16.012], [1.588, 8.971, 22.716], [10.431, 5.167, 20.804], [3.287, 5.129, 20.871], [1.588, 7.498, 24.105], [3.31, 10.28, 20.786], [3.369, 3.945, 19.19], [8.59, 3.726, 22.719], [8.47, 2.643, 18.638], [4.813, 8.485, 19.486], [8.671, 5.275, 18.867], [6.714, 9.302, 18.943], [5.096, 1.0, 22.524], [8.589, 6.253, 22.519], [3.336, 8.647, 24.535], [8.62, 10.168, 18.849], [3.311, 7.594, 21.129], [3.761, 7.95, 17.006], [6.948, 3.966, 18.982], [1.589, 2.252, 24.11], [8.672, 6.456, 20.458], [5.088, 7.5, 24.108], [3.096, 3.367, 17.184], [6.955, 2.463, 20.627], [10.341, 4.837, 23.002], [3.339, 6.204, 24.477], [1.593, 6.248, 22.519], [10.337, 8.648, 24.532], [3.339, 10.085, 23.007], [0.054, 9.38, 18.99], [6.838, 6.207, 24.476], [6.839, 8.649, 24.534], [8.59, 1.005, 22.524], [1.484, 1.459, 20.424], [1.591, 3.718, 22.715], [1.8, 5.731, 18.568], [3.34, 3.398, 24.532], [3.34, 4.837, 23.002], [8.588, 7.503, 24.104], [5.09, 2.253, 24.106], [3.341, 0.956, 24.476], [8.539, 1.186, 20.36], [1.585, 0.998, 22.527], [7.058, 7.659, 20.239], [5.176, 3.04, 18.946], [6.839, 10.091, 23.009], [10.164, 3.803, 18.972], [10.357, -0.108, 20.896], [6.771, 5.17, 20.759], [8.589, 2.253, 24.11], [6.831, -0.127, 20.874], [10.124, 2.421, 20.563], [6.843, 0.958, 24.484], [5.554, 0.378, 18.655], [3.415, 2.293, 20.525], [1.569, 6.525, 20.38], [1.795, 4.122, 15.881], [5.218, 6.521, 16.827], [1.243, 0.457, 18.734], [9.287, 1.364, 15.622], [6.476, 4.855, 17.136], [3.413, 0.344, 16.844], [6.273, 0.293, 12.532], [1.729, 0.739, 10.476], [8.68, 7.19, 15.48], [5.847, 3.67, 14.528], [1.534, 3.198, 19.358], [2.041, 8.414, 19.23], [3.456, 6.872, 13.366], [0.175, 8.277, 17.373], [0.208, 3.502, 17.046], [5.747, 6.645, 15.018], [3.884, 1.287, 13.417]]}, "run_times": ["melt and quench of 2 cells with the learned potential PET-MAD, 64 runs (161 atoms): 2,244 to 7,553 s each on 4 vCPUs (AMD EPYC, Intel Xeon).", "r²SCAN relaxation, 122 runs (161 atoms): 326 to 2,683 s each on 16 vCPUs (AMD EPYC, Intel Xeon).", "HSE06 single point, 2 runs (161 atoms): 611 to 837 s each on 16 vCPUs (AMD EPYC)."]}